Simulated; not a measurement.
{"formula": "NaIn", "space_group": "Fd-3m", "property": "surface energy and work function", "of": {"face": "(1 1 0)", "termination": "NaIn, with NaIn at 2.59 Å beneath it as cut"}, "method": {"name": "r²SCAN on a slab", "program": "dft", "known_error": "In our r²SCAN tests, work functions were 0.2 eV too low on average and up to 0.7 (37 faces of 16 crystals), and five elements' mean surface energies within 21% of measurement; compounds' are untested."}, "notes": ["The surface stress is rough: in our test on one face of a metal, it went from 0.8 to 1.9 N/m with the mesh and the thickness.", "The cut breaks 31.7 Na–In (3.17 to 3.66 Å), 5.3 In–In (3.17 Å) and 5.3 Na–Na (3.17 Å) bonds per nm², for the two new faces together.", "The slab is bare and stoichiometric. A learned potential (PET-OMat) chose its cut and starting positions, from which r²SCAN relaxed it. A reconstruction may have been missed, and no other thickness was tried."], "caution": "The crystal's structure or ground state is in some doubt; see the notes after the results.", "structure": {"origin_choice": 2, "cell": {"a": 7.322}, "sites": [["Na", "8a", 0.125, 0.125, 0.125], ["In", "8b", 0.375, 0.375, 0.375]], "relaxed_in": "r²SCAN", "starting_structure": "a measured one from the Crystallography Open Database", "slab": {"atoms": 24, "thickness_A": 15.5, "surface_cell": {"a": 5.18, "b": 7.32, "gamma": 90.0}}}, "values": {"surface_energy_J_per_m2": 0.45, "work_function_eV": 3.31, "tensile_surface_stress_averaged_over_directions_N_per_m": 0.8, "outer_atoms_move_out_from_slab_middle_A": {"Na": 0.58, "In": -0.05}}, "ground_state": {"method": "r²SCAN", "program": "dft", "energy_above_hull_meV_per_atom": 0, "magnetic_order": "none"}, "notes_on_the_results": {"notes": ["The remaining notes are on the crystal's structure and ground state.", "Learned potentials relaxed some other structures of this formula and put them higher, and DFT didn't calculate them, so one may still be lower."]}, "run_times": {"this_property": ["The learned potential PET-OMat, first guess at the structure, which DFT may not use (4 atoms): 7 s on 4 vCPUs (Intel Xeon).", "The learned potential PET-OMat, screening and relaxations of candidate slabs, 3 runs (at most 112 atoms): from 32 s (1 face) to 89 s (8 faces) on 16 vCPUs, summing to 2.7 min.", "r²SCAN relaxation in a fixed cell (16 atoms, 49 k-points, cell with vacuum, 5 steps): 14 s on 4 vCPUs (AMD EPYC).", "r²SCAN relaxation in a fixed cell, 3 runs (cell with vacuum): from 13 s (16 atoms, 49 k-points, 4 steps) to 40 s (32 atoms, 25 k-points, 5 steps) on 16 vCPUs (AMD EPYC), summing to 71 s.", "r²SCAN single point, 5 runs: from 15 s (16 atoms, 121 k-points, cell with vacuum) to 54 s (8 atoms, 1,152 k-points) on 4 vCPUs, summing to 2.8 min.", "r²SCAN single point, 3 runs (cell with vacuum): from 13 s (16 atoms, 121 k-points) to 54 s (32 atoms, 64 k-points) on 16 vCPUs (AMD EPYC), summing to 93 s.", "Together these used 99 vCPU-minutes.", "These runs were for 4 cuts of its faces together."]}}